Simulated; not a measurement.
{"material": "amorphous Hf₈₀Zr₁₃Y₇ oxide", "family": "amorphous high-κ oxides", "design": {"base": "Hf", "second": "Zr", "second_percent": 13, "third": "Y", "third_percent": 7, "fourth": null, "fourth_percent": 0, "nitrogen": 0}, "nominal_atomic_percent": {"Hf": 26.98, "O": 66.27, "Y": 2.36, "Zr": 4.38}, "method": "One cell of this glass, which learned potentials quenched from the melt and DFT then relaxed. One cell's values scatter about the glass's. Springs kept the hot anions from pairing. So fast a quench leaves more disorder than a real glass has, and the composition may really crystallise or unmix. VASP then calculated the cells in r²SCAN+rVV10 at one k-point, without spin. A cell counts as relaxed if no force is over 0.15 eV/Å. A learned potential proposes how the ions follow a strain or a field, and directions in which it slides are pinned. That can leave one cell's modulus a fifth too high. The moduli are Voigt's averages, an upper bound. Neighbours are counted within 1.32 times the cation's usual distance to its three nearest anions, and their means are over the cations. The mean bond length averages each kind of bond's median. The formation energy is from the elements' crystals and molecules, whose runs had their own cutoff and k-meshes, with no correction. The electrons' responses are plain r²SCAN's. The spectrum is of independent electrons on a finer mesh, with the empty bands raised by HSE06's shift. Tauc's line is fitted where α is 30,000 to 200,000 per cm, and no gap is given where it ends well below the cells' lowest transitions. The index is at 633 nm, from ε∞ in a finite field, with that spectrum's dispersion.", "check_against_measurements": {"summary": "Against measurements on dense films and bulk glasses of oxides and oxynitrides, this method's mean error, and its root-mean-square error in a change, were: density 1% low and 5% (45 cases); Young's modulus 18% low and 21% (29 cases); index 1% high and 3% (34 cases); dielectric constant κ 3% low and 37% (76 cases); Tauc gap 13% low and 23% (31 cases, and 1 with no value). Over amorphous materials of all sorts, they were 1% high and 2% for 50 bond lengths, and 1% high and 13% for 53 coordination numbers. No formation energy or thermal conductivity was compared.", "properties": {"density": {"bar": "met", "least_change_taken_as_resolved": "12%"}, "Young's modulus": {"bar": "missed, with an error in a change of 21% (23% among films), against a bar of 11% and 64% for predicting no change", "least_change_taken_as_resolved": "26%"}, "refractive index": {"bar": "missed, with an error in a change of 4.1% among films, against a bar of 3.5% and 19% for predicting no change", "least_change_taken_as_resolved": "7%"}, "dielectric constant κ": {"bar": "missed, with an error in a change of 37% (45% among films), against a bar of 15% and 90% for predicting no change", "least_change_taken_as_resolved": "57%"}, "Tauc gap": {"bar": "missed, with an error in a change of 23%, against a bar of 9% and 39% for predicting no change", "least_change_taken_as_resolved": "26%"}, "mean bond length": {"bar": "missed, with an error in a change of 2.7% among films, against a bar of 2% and 22% for predicting no change", "least_change_taken_as_resolved": "4%"}, "mean coordination number": {"bar": "missed, with an error in a change of 13% (15% among films), against a bar of 10% and 69% for predicting no change", "least_change_taken_as_resolved": "17%"}}}, "atoms_in_the_cell": {"Hf": 27, "O": 65, "Y": 2, "Zr": 4}, "density_g_per_cm3": 8.75, "youngs_modulus_gpa": 144.028, "mean_coordination": 6.636, "mean_bond_length_angstrom": 2.138, "formation_energy_ev_per_atom": -3.731, "static_dielectric_constant": 18.377, "refractive_index": 2.097, "tauc_gap_ev": 5.342, "bulk_modulus_gpa": 139.0, "shear_modulus_gpa": 54.256, "electronic_dielectric_constant": 4.27, "hse06_gap_between_levels_at_gamma_ev": 5.09, "failures": [], "structure_from_the_learned_potential": {"cubic_cell_side_angstrom": 10.687, "positions_angstrom": {"Hf": [[9.619, 3.901, 8.893], [8.714, 9.523, 2.34], [0.969, 9.35, 1.117], [9.11, 4.537, 2.149], [10.661, 9.967, 8.589], [0.113, 3.806, 5.73], [4.358, 10.199, 10.361], [3.461, 7.586, 8.697], [0.928, 7.055, 3.499], [0.112, 1.813, 0.293], [6.84, 4.565, 10.556], [5.914, 2.08, 2.67], [1.019, 7.703, 6.801], [6.864, 10.391, 4.697], [8.427, 1.341, 7.267], [3.169, 0.232, 2.886], [5.016, 2.811, 8.096], [4.539, 7.708, 4.588], [9.138, 1.781, 3.552], [2.98, 5.444, 5.774], [0.548, 10.614, 5.099], [6.908, 7.023, 2.091], [6.545, 5.777, 7.495], [7.34, 4.141, 4.987], [3.777, 2.649, 0.413], [1.77, 4.761, 9.117], [1.738, 3.595, 2.6]], "O": [[7.741, 3.049, 2.675], [7.784, 8.437, 0.978], [5.157, 0.737, 4.143], [9.48, 0.462, 1.259], [10.056, 8.27, 7.668], [2.859, 6.477, 3.925], [3.518, 2.36, 3.002], [7.264, 8.675, 3.598], [5.706, 5.924, 0.839], [1.92, 7.594, 1.739], [8.332, 5.88, 0.801], [5.536, 3.438, 4.148], [4.748, 0.801, 1.407], [10.464, 2.812, 2.189], [4.23, 8.13, 10.536], [0.753, 5.899, 5.523], [9.119, 3.328, 6.922], [3.256, 3.44, 9.354], [3.069, 4.531, 1.456], [0.816, 3.723, 7.592], [1.02, 0.206, 10.193], [1.991, 2.043, 1.171], [9.275, 10.485, 4.183], [7.712, 5.805, 5.937], [0.58, 8.477, 4.929], [7.314, 10.434, 6.639], [2.107, 3.804, 4.657], [10.343, 8.817, 10.396], [3.432, 9.366, 4.132], [6.276, 9.957, 9.945], [5.731, 3.116, 0.865], [10.138, 0.406, 6.819], [7.57, 7.57, 8.257], [2.91, 9.928, 1.124], [10.581, 5.725, 9.046], [4.995, 7.49, 2.646], [9.686, 1.802, 9.184], [4.436, 1.396, 9.613], [3.128, 7.918, 6.262], [5.253, 7.296, 7.873], [0.107, 1.958, 4.781], [4.511, 1.266, 6.722], [7.779, 1.792, 5.151], [2.878, 6.143, 10.073], [1.684, 8.454, 8.701], [10.286, 8.307, 2.437], [6.302, 3.77, 6.719], [5.481, 9.141, 5.754], [7.658, 5.58, 3.25], [1.137, 10.552, 2.9], [7.346, 0.562, 2.703], [3.689, 3.748, 6.66], [8.573, 3.385, 0.204], [0.35, 5.272, 2.65], [9.32, 3.935, 4.304], [4.91, 5.979, 5.559], [2.528, 0.859, 5.001], [8.557, 10.316, 8.804], [6.935, 1.994, 8.614], [7.987, 5.117, 8.903], [5.534, 4.594, 9.038], [2.342, 6.062, 7.599], [1.569, 9.935, 6.793], [0.531, 3.676, 10.334], [4.213, 9.63, 8.293]], "Y": [[7.712, 0.895, 10.344], [9.127, 7.224, 9.672]], "Zr": [[3.554, 10.108, 6.263], [3.932, 2.451, 5.114], [3.672, 6.607, 1.197], [6.469, 9.143, 8.039]]}}, "structure_relaxed_by_dft": {"cubic_cell_side_angstrom": 10.671, "positions_angstrom": {"Hf": [[9.602, 3.911, 8.853], [8.692, 9.506, 2.33], [0.973, 9.324, 1.122], [9.098, 4.525, 2.143], [10.667, 9.974, 8.567], [0.121, 3.79, 5.703], [4.349, 10.184, 10.346], [3.447, 7.578, 8.688], [0.926, 7.044, 3.503], [0.1, 1.823, 0.284], [6.829, 4.551, 10.527], [5.914, 2.069, 2.666], [0.998, 7.672, 6.808], [6.857, 10.368, 4.696], [8.408, 1.349, 7.255], [3.169, 0.226, 2.884], [4.997, 2.809, 8.09], [4.532, 7.693, 4.582], [9.139, 1.763, 3.526], [2.986, 5.436, 5.781], [0.543, 10.591, 5.094], [6.897, 7.007, 2.085], [6.523, 5.773, 7.463], [7.341, 4.12, 4.986], [3.772, 2.64, 0.431], [1.766, 4.746, 9.103], [1.729, 3.58, 2.597]], "O": [[7.736, 3.022, 2.664], [7.772, 8.421, 0.962], [5.146, 0.73, 4.141], [9.459, 0.479, 1.278], [10.028, 8.286, 7.66], [2.864, 6.469, 3.943], [3.52, 2.355, 2.98], [7.253, 8.644, 3.588], [5.695, 5.907, 0.833], [1.928, 7.58, 1.76], [8.312, 5.869, 0.801], [5.53, 3.422, 4.146], [4.743, 0.796, 1.407], [10.445, 2.81, 2.173], [4.226, 8.117, 10.529], [0.756, 5.879, 5.514], [9.093, 3.332, 6.884], [3.252, 3.433, 9.354], [3.063, 4.519, 1.457], [0.805, 3.71, 7.574], [1.021, 0.218, 10.18], [1.979, 2.046, 1.165], [9.264, 10.45, 4.178], [7.729, 5.791, 5.924], [0.594, 8.464, 4.933], [7.304, 10.426, 6.632], [2.115, 3.794, 4.647], [10.316, 8.827, 10.385], [3.427, 9.343, 4.13], [6.267, 9.941, 9.931], [5.733, 3.103, 0.862], [10.124, 0.427, 6.8], [7.569, 7.563, 8.197], [2.903, 9.909, 1.124], [10.564, 5.734, 8.994], [4.991, 7.476, 2.643], [9.678, 1.813, 9.157], [4.439, 1.395, 9.598], [3.114, 7.897, 6.269], [5.245, 7.296, 7.883], [0.132, 1.951, 4.743], [4.508, 1.264, 6.715], [7.773, 1.774, 5.136], [2.852, 6.137, 10.063], [1.667, 8.451, 8.702], [10.273, 8.287, 2.441], [6.291, 3.757, 6.705], [5.47, 9.127, 5.755], [7.628, 5.545, 3.237], [1.131, 10.539, 2.894], [7.326, 0.537, 2.707], [3.679, 3.741, 6.662], [8.557, 3.377, 0.196], [0.352, 5.259, 2.65], [9.314, 3.916, 4.284], [4.923, 5.974, 5.584], [2.528, 0.847, 4.985], [8.544, 10.326, 8.788], [6.93, 2.022, 8.616], [7.97, 5.117, 8.881], [5.514, 4.6, 9.013], [2.337, 6.054, 7.598], [1.56, 9.92, 6.795], [0.516, 3.694, 10.321], [4.187, 9.623, 8.29]], "Y": [[7.688, 0.904, 10.335], [9.104, 7.23, 9.649]], "Zr": [[3.546, 10.091, 6.263], [3.926, 2.444, 5.103], [3.676, 6.584, 1.192], [6.457, 9.133, 8.018]]}}, "run_times": ["melt and quench on the learned potential PET-MAD-S 1.6 (with VASP's single points, to correct its pressure), 6 runs (98 to 101 atoms): 5,396 to 7,397 s each on 4 vCPUs (AMD EPYC).", "r²SCAN+rVV10 relaxation in VASP, 6 runs (98 to 101 atoms): 224 to 477 s each on 16 vCPUs (AMD EPYC, Intel Xeon).", "r²SCAN response to a field in VASP, 4 runs (98 to 101 atoms): 1,582 to 1,911 s each on 16 vCPUs (AMD EPYC).", "r²SCAN+rVV10 force constants in VASP, 4 runs (98 to 101 atoms): 345 to 768 s each on 16 vCPUs (AMD EPYC, Intel Xeon).", "r²SCAN+rVV10 elastic constants in VASP, 6 runs (98 to 101 atoms): 541 to 1,653 s each on 16 vCPUs (AMD EPYC, Intel Xeon).", "HSE06 levels in VASP, 4 runs (98 to 101 atoms): 178 to 426 s each on 16 vCPUs (AMD EPYC).", "r²SCAN optical spectrum in VASP, 4 runs (98 to 101 atoms): 562 to 994 s each on 16 vCPUs (AMD EPYC)."]}